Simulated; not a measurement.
{"formula": "CsPt(PO4)2", "space_group": "R-3", "property": "electric field gradients and quadrupole couplings", "method": {"name": "r²SCAN", "program": "dft", "known_error": "In our tests on 74 crystals, none a known magnet or with a U, 83 quadrupole couplings lay typically 10% from the measured ones, but small ones can be far off, and in four salts with nearly degenerate d orbitals Fe's Mössbauer splittings were mostly 1.6 to 3 times too large."}, "notes": ["The gradients are for atoms at rest. Vzz is the tensor's principal value of largest size. A coupling is the size of eQVzz/h, for the isotope's tabulated quadrupole moment Q (Stone, IAEA, INDC(NDS)-0833, 2021). A site's number counts its element's sites in the structure's order.", "Spin–orbit coupling is left out, which can move the gradients at and beside Pt. In our tests it moved some heavy elements' by next to nothing, and Bi's in Bi₂Se₃ by over half.", "The gradients are those of the magnetic state, whose order, uneven filling of the orbitals or slight distortion can give a site a gradient or an asymmetry that the structure's symmetry forbids. Where it makes a site's atoms differ, the largest is given. An NQR line leaves out the hyperfine field of that order, which would split it.", "The remaining notes are on the crystal's structure and ground state.", "Without a U, r²SCAN can turn an insulating oxide or halide with moments into a metal.", "r²SCAN can give a metal moments that are too large, or that the real one lacks, and can choose the wrong order."], "caution": "Some of these results are doubtful; see the notes after them.", "structure": {"cell": {"a": 4.789, "c": 27.571}, "sites": [["Cs", "3a", 0, 0, 0], ["Pt", "3b", 0, 0, 0.5], ["P", "6c", 0, 0, 0.2276], ["O", "6c", 0, 0, 0.2818], ["O", "18f", 0.017, 0.3712, 0.8751]], "relaxed_in": "r²SCAN", "starting_structure": "a calculated one from the Alexandria database"}, "values": {"sites": {"Cs": {"Vzz_1e21_V_per_m2": 4.9, "asymmetry": 0.0, "isotope": "133Cs", "quadrupole_coupling_size_MHz": 0.406, "highest_NQR_line_MHz": 0.087}, "Pt": {"Vzz_1e21_V_per_m2": null}, "P": {"Vzz_1e21_V_per_m2": -4.36, "asymmetry": 0.0}, "O1": {"Vzz_1e21_V_per_m2": 6.32, "asymmetry": 0.0, "Vzz_axis": "along c (towards a neighbouring P)", "isotope": "17O", "quadrupole_coupling_size_MHz": 3.91, "highest_NQR_line_MHz": 1.17}, "O2": {"Vzz_1e21_V_per_m2": 13.3, "asymmetry": 0.39, "Vzz_axis": "at 29° to its shortest bond (to P)", "isotope": "17O", "quadrupole_coupling_size_MHz": 8.23, "highest_NQR_line_MHz": 2.4}}}, "ground_state": {"method": "r²SCAN", "program": "dft", "energy_above_hull_meV_per_atom": 59, "magnetic_order": "ferromagnetic", "kind_of_order_is_decided_in_this_method": false}, "notes_on_the_results": {"notes": ["In 10²¹ V/m², Vzz comes out as +14.4 (asymmetry 0.00) at Pt. That isn't given as a value, since it's what is left of large parts that cancel, on which our codes have disagreed.", "By Löwdin's projections, O1's p orbital along the axis of Vzz holds 1.56 electrons, and the two across it 1.71 each on average; O2's p orbital along the axis of Vzz holds 1.47 electrons, and the two across it 1.76 each on average. These counts move charge from anions to cations, so they compare only between sites with like neighbours, and to about 0.03 electron. In our tests such counts followed large changes of a gradient, but not always those of about 10%.", "At Cs and P, a coarser mesh of k-points may change the gradient by up to a quarter, or by 0.04 × 10²¹ V/m² where it is small.", "The remaining notes are on the crystal's structure and ground state.", "The magnetic order is undecided, since the lowest states are too close to rank with confidence.", "The Pt ions lie on a symmetry axis and, by a rough count from the net moment, may have their d level partly filled. Uniform strains that split it led to no clearly lower state, but no run started from a Jahn–Teller distortion that alternates from ion to ion. So r²SCAN could have missed a gap that needs such a distortion, or an order of the orbitals or charges.", "The ground state's Fermi level lies about 0.4 eV below a gap of about 2.4 eV, with 1 hole between them for every 12 atoms.", "Spin–orbit coupling takes the ground state's density of states at the Fermi level from 0.28 to 0.16 per eV per atom.", "Spin–orbit coupling takes the ground state's largest spin moment from 0.23 to 0.15 μB."]}, "run_times": {"this_property": ["r²SCAN single point with electric field gradients, 2 runs (12 atoms, spin-polarised): 33 s (578 k-points) and 35 s (1,323 k-points) on 16 vCPUs.", "r²SCAN single point (12 atoms, 578 k-points, spin-polarised): 53 s on 16 vCPUs (Intel Xeon).", "Together these used 32 vCPU-minutes."]}}